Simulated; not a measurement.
{"formula": "LiAg2PbF8", "space_group": "P1", "property": "magnetic ground state among collinear orders", "method": {"name": "r²SCAN", "program": "dft", "known_error": "On insulators without a U in our tests, it told rightly whether a magnet has a net moment or is an antiferromagnet in 124 of 135, missed measured ordered moments by 0.4 μB on average, and gave an order to 9 of 22 that really have none. Its competing phases and elements may have used any of our builds. Put on one zero, their energies agreed within 0.13 meV per atom in nine of ten, but about one magnetic run in fifty ended in another state."}, "notes": ["The moments are spins alone, and a site's is that within a sphere whose radius is about 0.4 of its atom's shortest bond.", "A label such as Ag1 counts that element's sites, in the structure's order.", "The values with spin–orbit coupling rest on a further run, with no atom moved and the spins started along c. All the others leave it out."], "caution": "Some of these results are doubtful; see the notes after them.", "structure": {"cell": {"a": 5.162, "b": 5.592, "c": 6.416, "alpha": 70.13, "beta": 68.55, "gamma": 89.25}, "sites": [["Li", "1a", 0, 0, 0], ["Ag", "1a", 0.5106, 0.5023, 0.0035], ["Ag", "1a", 0.737, 0.2112, 0.5712], ["Pb", "1a", 0.3022, 0.8033, 0.4517], ["F", "1a", 0.1364, 0.5459, 0.3379], ["F", "1a", 0.1996, 0.0711, 0.1755], ["F", "1a", 0.2752, 0.8835, 0.765], ["F", "1a", 0.4106, 0.4681, 0.6651], ["F", "1a", 0.5923, 0.1553, 0.324], ["F", "1a", 0.6725, 0.7552, 0.188], ["F", "1a", 0.84, 0.2635, 0.8326], ["F", "1a", 0.8663, 0.8176, 0.6365]], "relaxed_in": "r²SCAN", "starting_structure": "a calculated one from the Alexandria database"}, "values": {"magnetic_order": "ferromagnetic", "kind_of_order_is_decided_in_this_method": true, "net_moment_μB_per_formula_unit": 1.0, "magnetisation_T": 0.072, "site_moments_μB": {"Ag1": 0.13, "Ag2": 0.47, "F7": 0.14, "F5": 0.08, "F8": 0.05, "F4": 0.04}, "with_spin_orbit": {"sizes_of_spin_moments_μB": {"Ag": {"from": 0.13, "to": 0.46}}, "net_spin_moment_μB_per_formula_unit": 0.97}, "without_it_on_the_same_k_points": {"sizes_of_spin_moments_μB": {"Ag": {"from": 0.13, "to": 0.47}}, "net_spin_moment_μB_per_formula_unit": 1.0}, "list_of_orders": [{"order": "parallel spins", "energy_meV_per_magnetic_atom": 0}, {"order": "spins opposed in all of the Ag2–Ag2 pairs at 5.16 Å, none at 5.59 Å and none at 6.42 Å", "energy_meV_per_magnetic_atom": 1.1}, {"order": "spins opposed in none of the Ag2–Ag2 pairs at 5.16 Å, all at 5.59 Å and none at 6.42 Å", "energy_meV_per_magnetic_atom": 1.8}, {"order": "spins opposed in all of the Ag2–Ag2 pairs at 5.16 Å, all at 5.59 Å and none at 6.42 Å", "energy_meV_per_magnetic_atom": 1.9}]}, "ground_state": {"method": "r²SCAN", "program": "dft", "energy_above_hull_meV_per_atom": 40}, "notes_on_the_results": {"notes": ["By their coarse meshes of k-points, the list's energies can be several meV off.", "The crystal's relaxation began in space group I-4 with 12 atoms in the primitive cell, and didn't keep that symmetry.", "This is the lowest state found from 22 collinear starts. The list's distances and energies, per magnetic atom, are from rougher runs with fewer k-points, on one structure close to the final one. With the two compared states relaxed and with the full k-points, the best other state lies 1.1 meV per magnetic atom higher. The list leaves out further states. The atoms that count as magnetic here are half of the Ag.", "Without a U, the gap in r²SCAN of a compound with moments on an open d shell can be several times too narrow."]}}